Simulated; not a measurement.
{"formula": "Ca3BiTe4", "space_group": "I4/mmm", "property": "relaxed structure and formation energy", "method": {"name": "r²SCAN+rVV10", "program": "our DFT code"}, "notes": ["A learned potential took the relaxation's first steps, and DFT finished it. No distortion of lower symmetry was looked for, except any that an order of spins or orbitals brings, so the crystal may be unstable against one.", "The values with spin–orbit coupling rest on a further run, with no atom moved. All the others leave it out. In our tests on six compounds, our DFT code and VASP differed by 0.01 eV per atom on average in the coupling's effect on the formation energy.", "The hull is built from a list of measured and predicted phases of these elements, in the same method. Most of those were relaxed by a learned potential and then loosely by DFT, which in a few left the potential's cell as it was.", "Without spin–orbit coupling, which lowers free atoms of Tl, Pb, Bi and Po, the cohesive energy is too high.", "The states at the Fermi level are averaged over about 0.1 eV.", "A label such as Ca1 counts that element's sites, in the structure's order.", "The formation energy is relative to fcc Ca, rhombohedral Bi and trigonal Te.", "Our list of phases has no other structure of this formula, so none was compared."], "values": {"formation_energy_eV_per_atom": -1.418, "energy_above_hull_meV_per_atom": 84, "cohesive_energy_eV_per_atom": 3.82, "band_gap_eV": 0.0, "states_at_fermi_level_per_eV_per_atom": 0.1, "unenhanced_sommerfeld_coefficient_mJ_per_K2_per_mol_of_atoms": 0.23, "density_g_per_cm3": 5.33, "volume_Å3_per_atom": 32.69, "magnetic_order": "none", "formation_energy_with_spin_orbit_eV_per_atom": -1.43, "band_gap_with_spin_orbit_eV": 0.0, "states_at_fermi_level_with_spin_orbit_per_eV_per_atom": 0.1, "dimensions_of_bonding": 3, "is_polar": false, "nearest_neighbours_Å": {"Bi–Te": 3.15, "Ca–Te": 3.16}, "neighbours": {"Ca1": "6 Te (2 at 3.17 and 4 at 3.22 Å) [CaTe₆ octahedron]", "Ca2": "6 Te (2 at 3.16 and 4 at 3.22 Å) [CaTe₆ octahedron]", "Bi": "6 Te (2 at 3.15 and 4 at 3.22 Å) [BiTe₆ octahedron]", "Te1": "4 Ca (2 at 3.16 and 2 at 3.22 Å) and 2 Bi at 3.22 Å", "Te2": "1 Bi at 3.15 Å and 5 Ca (1 at 3.17 and 4 at 3.22 Å)"}, "lowest_mixture_of_other_formulas": [{"formula": "CaTe", "space_group": "Fm-3m", "share_of_atoms": 0.75, "formation_energy_eV_per_atom": -1.927, "structure_is_from": "the Materials Project"}, {"formula": "Bi4Te3", "space_group": "R-3m", "share_of_atoms": 0.146, "formation_energy_eV_per_atom": -0.202, "structure_is_from": "the Materials Project"}, {"formula": "Bi2Te3", "space_group": "R-3m", "share_of_atoms": 0.104, "formation_energy_eV_per_atom": -0.268, "structure_is_from": "the Materials Project"}], "energy_above_that_mixture_meV_per_atom": 84}, "structure": {"cell": {"a": 6.434, "c": 12.635}, "sites": [["Ca", "2a", 0, 0, 0], ["Ca", "4d", 0, 0.5, 0.25], ["Bi", "2b", 0, 0, 0.5], ["Te", "4c", 0, 0.5, 0], ["Te", "4e", 0, 0, 0.251]], "relaxed_in": "r²SCAN+rVV10", "before_relaxation": {"source": "a calculated one from the Alexandria database", "space_group": "I4/mmm", "cell": {"a": 6.504, "c": 12.719}, "sites": [["Ca", "2a", 0, 0, 0], ["Ca", "4d", 0, 0.5, 0.25], ["Bi", "2b", 0, 0, 0.5], ["Te", "4c", 0, 0.5, 0], ["Te", "4e", 0, 0, 0.2511]]}}, "notes_on_the_results": {"notes": ["Through its 6 Te, Ca1 shares edges with 8 Ca and 4 Bi, and corners with 4 Ca (Ca–Te–Ca 180°) and 2 Bi. Through its 6 Te, Ca2 shares edges with 8 Ca and 4 Bi, and corners with 6 Ca (Ca–Te–Ca 180°). Through its 6 Te, Bi shares edges with 12 Ca, and corners with 2 Ca and 4 Bi (Bi–Te–Bi 180°).", "No moments survive from a start with parallel spins."], "on_the_method": {"known_error": "On compounds with a large volume per atom in our tests, it missed measured formation enthalpies by 0.06 eV per atom and volumes by 1.7% on average. Its competing phases and elements may have used any of our builds. Put on one zero, their energies agreed within 0.13 meV per atom in nine of ten, but about one magnetic run in fifty ended in another state."}}, "run_times": {"relaxation_and_ground_state": ["The learned potential PET-MAD, first guess at the structure, which DFT may not use (8 atoms): 12 s on 4 vCPUs (Intel Xeon).", "Our DFT code, r²SCAN+rVV10 single point, 4 runs (8 atoms): from 8 s (32 k-points, spin-polarised) to 19 s (392 k-points) on 4 vCPUs, summing to 48 s.", "Our DFT code, r²SCAN+rVV10 relaxation (8 atoms, 147 k-points, 5 steps): 10 s on 16 vCPUs (AMD EPYC).", "Our DFT code, r²SCAN+rVV10 single point with band energies (8 atoms, 200 k-points, bands at 90 k-points): 10 s on 16 vCPUs (AMD EPYC).", "Our DFT code, r²SCAN+rVV10 single point with density of states (8 atoms, 75 k-points, 600-point k-mesh for the density of states): 31 s on 4 vCPUs (Intel Xeon).", "Our DFT code, r²SCAN+rVV10+SOC single point with density of states (8 atoms, 75 k-points, 600-point k-mesh for the density of states): 16 s on 16 vCPUs (AMD EPYC).", "Together these used 16 vCPU-minutes."]}}